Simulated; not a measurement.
{"formula": "VZn2Al", "space_group": "P4/mmm", "property": "magnetic ground state among collinear orders", "method": {"name": "r²SCAN", "program": "dft", "known_error": "On metals of V to Ni other than oxides and halides in our tests, it told rightly whether a magnet has a net moment or is an antiferromagnet in 82 of 96, made strong magnets' net moments 14% too large on average, and gave moments to 13 of 22 that have no magnetic order. Its competing phases and elements may have used any of our builds. Put on one zero, their energies agreed within 0.13 meV per atom in nine of ten, but about one magnetic run in fifty ended in another state."}, "notes": ["The moments are spins alone, and a site's is that within a sphere whose radius is about 0.4 of its atom's shortest bond.", "Plain r²SCAN's moments in the antiferromagnetic metals that we tested were about right where the measured ones are large, but 1 to 2 μB too high where those are about 2 μB or less. Plain r²SCAN also gives moments, small or large, to many metals that have no magnetic order."], "caution": "Some of these results are doubtful; see the notes after them.", "structure": {"cell": {"a": 3.781, "c": 3.885}, "sites": [["V", "1a", 0, 0, 0], ["Zn", "2e", 0, 0.5, 0.5], ["Al", "1c", 0.5, 0.5, 0]], "relaxed_in": "r²SCAN", "starting_structure": "a calculated one from the Alexandria database"}, "values": {"magnetic_order": "antiferromagnetic", "kind_of_order_is_decided_in_this_method": true, "net_moment_μB_per_formula_unit": 0.0, "site_moments_μB": {"V": [1.14, -1.14]}, "list_of_orders": [{"order": "the ground state's order (spins opposed in half of the V–V pairs at 3.77 Å)", "energy_meV_per_magnetic_atom": -9.1}, {"order": "spins opposed in all of the V–V pairs at 3.77 Å (0.3 μB on V)", "energy_meV_per_magnetic_atom": 0.0}, {"order": "no moments", "energy_meV_per_magnetic_atom": 0}]}, "ground_state": {"method": "r²SCAN", "program": "dft", "energy_above_hull_meV_per_atom": 0}, "notes_on_the_results": {"notes": ["By their coarse meshes of k-points, the list's energies can be several meV off.", "Spins are opposed in half of the V–V pairs at 3.78 Å and in all at 3.88 Å. The spins form alternating (101) layers, 2.7 Å apart. Only some starts reach its moments, and DFT often gives such a metal moments that the real one lacks, so this one's may not be real.", "This is the lowest state found from nine collinear starts. The list's distances and energies, per V, are from rougher runs with fewer k-points, on the structure relaxed from parallel spins. With the two compared states relaxed and with the full k-points, this state lies 11.0 meV per V below the state without moments.", "In its magnetic order, a distortion strains the crystal by up to 0.5%, which is averaged out in the structure that is given."]}}